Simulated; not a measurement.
{"formula": "Rb2MgPaSe4", "space_group": "P2/m", "property": "band gap", "method": {"name": "HSE06, without phonons or spin–orbit coupling", "program": "dft", "known_error": "We have no test on such magnets, and in our tests on four magnetic dioxides of actinides HSE06 missed the measured gap by 0.3 eV on average."}, "notes": ["Whether the gap is direct is judged in the zone of the magnetic cell, which is 4 times as large as the crystal's primitive cell and folds its bands.", "Spin–orbit coupling, which is left out, splits a partly filled f shell, and may change this gap markedly.", "The remaining notes are on the crystal's structure and ground state.", "Few compounds of Pa have been made, so a missing competing phase is likelier than usual.", "A partly filled 5f shell has several states in r²SCAN, and a calculation can end in one that is up to 0.1 eV per atom above the lowest, with another gap and another ranking of the magnetic orders.", "r²SCAN puts the filled 5f levels of protactinium too high and the empty ones too low, so the real gap may be much wider than r²SCAN's.", "r²SCAN+rVV10 can choose the wrong magnetic order, or give one to a crystal that really has none."], "caution": "The crystal's structure or ground state is in some doubt; see the notes after the results.", "values": {"band_gap_eV": 2.06, "gap_type": "direct", "least_direct_gap_eV": 2.06, "band_gap_with_spin_orbit_eV": null}, "structure": {"cell": {"a": 7.122, "b": 4.227, "c": 8.269, "beta": 107.45}, "sites": [["Rb", "1a", 0, 0, 0], ["Rb", "1e", 0.5, 0.5, 0], ["Mg", "1f", 0, 0.5, 0.5], ["Pa", "1g", 0.5, 0, 0.5], ["Se", "2m", 0.2262, 0, 0.6892], ["Se", "2n", 0.2637, 0.5, 0.3008]], "relaxed_in": "r²SCAN+rVV10", "starting_structure": "a calculated one from the Alexandria database"}, "ground_state": {"method": "r²SCAN+rVV10", "program": "dft", "energy_above_hull_meV_per_atom": 25, "band_gap_eV": 0.73, "band_gap_with_spin_orbit_eV": 0.57, "magnetic_order": "antiferromagnetic"}, "notes_on_the_results": {"notes": ["HSE06 with spin–orbit coupling isn't set up here for magnets. The change that the coupling makes in r²SCAN+rVV10 would leave a gap of 1.90 eV, but what it does to this partly filled shell there needn't hold in HSE06.", "The remaining notes are on the crystal's structure and ground state.", "The ground state's moments on protactinium are the spins alone, without the orbital moments that spin–orbit coupling brings. The real moments on protactinium, and their order, may be quite different, or they may vanish.", "The ground state's band edges weren't searched for again with spin–orbit coupling, so its gap with that may be too wide."]}, "run_times": {"this_property": ["HSE06 single point with band energies, 2 runs (32 atoms, 6 k-points, bands at 6 k-points, spin-polarised): 20 to 25 min each on 32 vCPUs (Intel Xeon).", "PBEsol+U single point, 2 runs (32 atoms, 4 k-points, spin-polarised): 50 s to 3.7 min each on 4 vCPUs (Intel Xeon).", "PBEsol+U single point (32 atoms, 4 k-points, spin-polarised): 2.9 min on 16 vCPUs (Intel Xeon).", "PBEsol+U search for the lowest filling of the orbitals (32 atoms, 4 k-points, spin-polarised, light settings): 6.4 min on 4 vCPUs (AMD EPYC).", "Together these used 26 vCPU-hours."]}}